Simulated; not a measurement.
{"formula": "Ca2Ni4Ga3Ge", "space_group": "P-4m2", "property": "relaxed structure and formation energy", "method": {"name": "r²SCAN", "program": "dft", "known_error": "On magnetic metals in our tests, it missed measured formation enthalpies by 0.08 eV per atom and volumes by 2% on average. Its competing phases and elements may have used any of our builds. Put on one zero, their energies agreed within 0.13 meV per atom in nine of ten, but about one magnetic run in fifty ended in another state."}, "notes": ["A learned potential took the relaxation's first steps, and DFT finished it. No distortion of lower symmetry was looked for, except any that an order of spins or orbitals brings, so the crystal may be unstable against one.", "The hull is built from a list of measured and predicted phases of these elements, in the same method. Most of those were relaxed by a learned potential and then loosely by DFT, which in a few left the potential's cell as it was.", "In our tests the cohesive energies of 22 transition metals missed by 0.4 eV per atom on average, and a compound carries its elements' errors in proportion.", "The states at the Fermi level are averaged over about 0.1 eV.", "A label such as Ni1 counts that element's sites, in the structure's order.", "Our list of phases has no other structure of this formula, so none was compared."], "caution": "Some of these results are doubtful; see the notes after them.", "structure": {"cell": {"a": 4.127, "c": 9.599}, "sites": [["Ca", "2g", 0, 0.5, 0.2473], ["Ni", "1a", 0, 0, 0], ["Ni", "1b", 0.5, 0.5, 0], ["Ni", "2g", 0, 0.5, 0.6271], ["Ga", "1c", 0.5, 0.5, 0.5], ["Ga", "2g", 0, 0.5, 0.8762], ["Ge", "1d", 0, 0, 0.5]], "relaxed_in": "r²SCAN", "before_relaxation": {"source": "a calculated one from the Alexandria database", "space_group": "P-4m2", "cell": {"a": 4.191, "c": 9.605}, "sites": [["Ca", "2g", 0, 0.5, 0.2452], ["Ni", "1a", 0, 0, 0], ["Ni", "1b", 0.5, 0.5, 0], ["Ni", "2g", 0, 0.5, 0.6261], ["Ga", "1c", 0.5, 0.5, 0.5], ["Ga", "2g", 0, 0.5, 0.877], ["Ge", "1d", 0, 0, 0.5]]}}, "values": {"formation_energy_eV_per_atom": -0.455, "energy_above_hull_meV_per_atom": 59, "cohesive_energy_eV_per_atom": 3.97, "band_gap_eV": 0.0, "states_at_fermi_level_per_eV_per_atom": 0.57, "unenhanced_sommerfeld_coefficient_mJ_per_K2_per_mol_of_atoms": 1.34, "density_g_per_cm3": 6.06, "volume_Å3_per_atom": 16.35, "magnetic_order": "ferromagnetic", "kind_of_order_is_decided_in_this_method": true, "dimensions_of_bonding": 3, "is_polar": false, "nearest_neighbours_Å": {"Ni–Ga": 2.38, "Ni–Ge": 2.4, "Ca–Ni": 3.15}, "neighbours": {"Ca": "8 Ni (4 at 3.15 and 4 at 3.16 Å), 6 Ga (4 at 3.15 and 2 at 3.18 Å) and 2 Ge at 3.18 Å", "Ni1 and Ni2": "4 Ga at 2.38 Å, 4 Ni at 2.92 Å and 4 Ca at 3.15 Å [distorted cuboctahedron]", "Ni3": "3 Ga (1 at 2.39 and 2 at 2.40 Å), 2 Ge at 2.40 Å and 4 Ca at 3.16 Å", "Ga1": "4 Ni at 2.40 Å, 4 Ge at 2.92 Å and 4 Ca at 3.18 Å [distorted cuboctahedron]", "Ga2": "5 Ni (4 at 2.38 and 1 at 2.39 Å) and 4 Ca at 3.15 Å", "Ge": "4 Ni at 2.40 Å, 4 Ga at 2.92 Å and 4 Ca at 3.18 Å [distorted cuboctahedron]"}, "shortest_distances_of_other_pairs_Å": {"Ga–Ga": 3.76}, "lowest_mixture_of_other_formulas": [{"formula": "CaNi3Ga2", "space_group": "P6/mmm", "share_of_atoms": 0.514, "formation_energy_eV_per_atom": -0.461, "structure_is_from": "OQMD"}, {"formula": "CaNi2Ga3", "space_group": "Cmcm", "share_of_atoms": 0.257, "formation_energy_eV_per_atom": -0.514, "structure_is_from": "the Materials Project"}, {"formula": "CaNi2Ge2", "space_group": "I4/mmm", "share_of_atoms": 0.143, "formation_energy_eV_per_atom": -0.557, "structure_is_from": "the Materials Project"}, {"formula": "CaGe", "space_group": "Cmcm", "share_of_atoms": 0.086, "formation_energy_eV_per_atom": -0.757, "structure_is_from": "the Materials Project"}], "energy_above_that_mixture_meV_per_atom": 59}, "notes_on_the_results": {"notes": ["The formation energy is relative to fcc Ca, ferromagnetic fcc Ni, α-Ga and diamond Ge.", "DFT often gives a metal weak moments that the real one lacks, so this one's may not be real."]}, "run_times": {"relaxation_and_ground_state": ["The learned potential PET-OMat, first guess at the structure, which DFT may not use (10 atoms): 12 s on 4 vCPUs (AMD EPYC).", "r²SCAN single point, 11 runs: from 13 s (10 atoms, 196 k-points, light settings) to 76 s (20 atoms, 98 k-points, spin-polarised, light settings) on 4 vCPUs (AMD EPYC), summing to 6.1 min.", "r²SCAN single point, 6 runs (spin-polarised): from 27 s (20 atoms, 108 k-points, light settings) to 49 s (10 atoms, 576 k-points) on 16 vCPUs (AMD EPYC), summing to 3.9 min.", "r²SCAN relaxation, 2 runs (10 atoms, spin-polarised): 19 s (256 k-points, 5 steps) and 57 s (576 k-points, 6 steps) on 16 vCPUs (AMD EPYC).", "r²SCAN single point with band energies (10 atoms, 576 k-points, bands at 144 k-points, spin-polarised): 43 s on 16 vCPUs (AMD EPYC).", "Together these used 2.0 vCPU-hours."]}}